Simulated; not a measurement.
{"formula": "Cs3Na(O2)4", "space_group": "I-42m", "property": "electric field gradients and quadrupole couplings", "method": {"name": "r²SCAN", "program": "dft", "known_error": "In our tests on 74 crystals, none a known magnet or with a U, 83 quadrupole couplings lay typically 10% from the measured ones, but small ones can be far off, and in four salts with nearly degenerate d orbitals Fe's Mössbauer splittings were mostly 1.6 to 3 times too large."}, "notes": ["The gradients are for atoms at rest. Vzz is the tensor's principal value of largest size. A coupling is the size of eQVzz/h, for the isotope's tabulated quadrupole moment Q (Stone, IAEA, INDC(NDS)-0833, 2021). A site's number counts its element's sites in the structure's order.", "The gradients are those of the magnetic state, whose order, uneven filling of the orbitals or slight distortion can give a site a gradient or an asymmetry that the structure's symmetry forbids. Where it makes a site's atoms differ, the largest is given. An NQR line leaves out the hyperfine field of that order, which would split it.", "The remaining notes are on the crystal's structure and ground state.", "Where the moments lie on non-metals, the gap in r²SCAN can be far narrower than a hybrid functional's.", "r²SCAN can choose the wrong magnetic order, or give one to a crystal that really has none."], "caution": "Some of these results are doubtful; see the notes after them.", "structure": {"cell": {"a": 7.87, "c": 8.294}, "sites": [["Cs", "2a", 0, 0, 0], ["Cs", "4d", 0, 0.5, 0.25], ["Na", "2b", 0, 0, 0.5], ["O", "8i", 0.1497, 0.1497, 0.308], ["O", "8i", 0.2302, 0.2302, 0.4271]], "relaxed_in": "r²SCAN", "starting_structure": "a calculated one from the Alexandria database"}, "values": {"sites": {"Cs1": {"Vzz_1e21_V_per_m2": -0.94, "asymmetry": 0.13, "isotope": "133Cs", "quadrupole_coupling_size_MHz": 0.078, "highest_NQR_line_MHz": 0.017}, "Cs2": {"Vzz_1e21_V_per_m2": 13.3, "asymmetry": 0.02, "isotope": "133Cs", "quadrupole_coupling_size_MHz": 1.1, "highest_NQR_line_MHz": 0.236}, "Na": {"Vzz_1e21_V_per_m2": -0.74, "asymmetry": 0.05, "Vzz_axis": "along c", "isotope": "23Na", "quadrupole_coupling_size_MHz": 1.85, "highest_NQR_line_MHz": 0.928}, "O1": {"Vzz_1e21_V_per_m2": -25.0, "asymmetry": 0.85, "isotope": "17O", "quadrupole_coupling_size_MHz": 15.5, "highest_NQR_line_MHz": 4.2}, "O2": {"Vzz_1e21_V_per_m2": -25.4, "asymmetry": 0.78, "isotope": "17O", "quadrupole_coupling_size_MHz": 15.7, "highest_NQR_line_MHz": 4.31}}}, "ground_state": {"method": "r²SCAN", "program": "dft", "energy_above_hull_meV_per_atom": 44, "magnetic_order": "antiferromagnetic"}, "notes_on_the_results": {"notes": ["Where the asymmetry is near 1, Vzz's sign and axis say little."]}, "run_times": {"this_property": ["r²SCAN single point with electric field gradients (12 atoms, 192 k-points, spin-polarised): 29 s on 16 vCPUs (Intel Xeon)."]}}